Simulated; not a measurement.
{"formula": "CaLaMg4", "space_group": "Imm2", "property": "orbital make-up of the electronic states", "method": {"name": "r²SCAN, with Löwdin's projections of the states", "program": "our DFT code", "known_error": "In our tests on 61 crystals, our DFT code and VASP agreed within 0.05 eV on a centre and 1 point on a share nine times in ten, but another choice of orbitals often changes a share by 10 to 60% of itself, and typically moves a centre by 0.1 eV, or by 0.3 for an early metal's d and 0.7 for a metal's p."}, "notes": ["Our DFT code projects the states on free atoms' orbitals, made orthogonal by Löwdin's method, and our own script averages over energy, so counts and shares are approximate.", "A shell's centre is the mean energy of the middle 80% of its filled states, over all its element's atoms, and its marks are the means around their 10% and 90% points. Its count includes its share of the bonds, so a formally empty shell has one too.", "Energies are from the Fermi level, and states are counted down to −12 eV, or −17 for La 5d. A shell may have gaps between its marks, so its centre is a mean and needn't be a level. Weight in a distant band can pull a mark far out, and the centre too.", "Densities of states are of both spins, and are converged to about 5%, except beside narrow peaks and in dips. Those at the Fermi level are averaged over about 0.1 eV, so beside a steep edge they take in its tail.", "The empty d shell of Ca is projected on for the shares, and not for the counts.", "The d shells of Ca and La are wide enough to take in part of the neighbours' states, so their weight in the filled states and at the Fermi level can be too high.", "The f shell of La is empty in the free atom, so its count is mixed in from other states, and its weight in the filled states and at the Fermi level depends much on the projection."], "caution": "Some of these results are doubtful; see the notes after them.", "values": {"filled_shells": {"La 5d": {"electrons_per_atom": 3.0, "centre_eV": -1.11, "lower_mark_eV": -3.0, "upper_mark_eV": -0.1}, "La 4f": {"electrons_per_atom": 0.1, "centre_eV": -0.68, "lower_mark_eV": -1.9, "upper_mark_eV": -0.1}}, "states_at_the_fermi_level_per_eV_per_atom": 0.98, "mean_states_per_eV_per_atom_in_ranges_from_the_fermi_level": {"−1.5 to 0 eV": 0.65, "−0.3 to 0 eV": 0.88, "0 to 0.3 eV": 0.83, "0 to 1.5 eV": 0.82}, "shares_at_the_fermi_level_percent": {"La 5d": 38, "Ca 3d": 14, "La 4f": 2, "the rest": 46}, "states_at_the_fermi_level_per_eV_per_atom_of_its_element": {"Ca 3d": 0.8, "La 5d": 2.25, "La 4f": 0.13}}, "structure": {"cell": {"a": 5.253, "b": 7.892, "c": 8.635}, "sites": [["Ca", "2a", 0, 0, 0], ["La", "2b", 0, 0.5, 0.082], ["Mg", "4d", 0, 0.1942, 0.3733], ["Mg", "4d", 0, 0.297, 0.7044]], "relaxed_in": "r²SCAN", "starting_structure": "a calculated one from the Open Quantum Materials Database"}, "ground_state": {"method": "r²SCAN", "program": "our DFT code", "energy_above_hull_meV_per_atom": 97, "magnetic_order": "none"}, "notes_on_the_results": {"notes": ["Within 1.5 eV of the Fermi level the density of states, per eV and atom and averaged over about 0.1 eV, is highest (1.52) at the upper end of that range. Within 1.5 eV of the Fermi level it is lowest (0.43) at −1.35 eV.", "The rest of the states lies in shells that aren't named, such as most elements' outer s, or in no orbital, as between the atoms. At the Fermi level it is so large that the named shells are a poor description. Most metals' empty p shells aren't projected on, so their neighbours' counts and shares take in part of that weight.", "The remaining notes are on the crystal's structure and ground state.", "Another structure of this formula, one from Alexandria in space group F-43m, lies 92 meV per atom below the crystal."]}, "run_times": {"this_property": ["Our DFT code, r²SCAN single point with density of states, 2 runs (6 atoms, 8×8×8 k-mesh, 15×15×15 k-mesh for the density of states): 29 to 61 s each on 16 vCPUs.", "Of these, the runs added for the analysis of the shells (methods run: r²SCAN) used 16 vCPU-minutes.", "Of these, the runs added for the analysis of the Fermi level (methods run: r²SCAN) used 7.7 vCPU-minutes.", "A calculation may also rest on runs that weren't added for it."]}}